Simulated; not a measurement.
{"material": "amorphous Fe₅₉Co₂₁P₂₀", "nominal_atomic_percent": {"Co": 21.0, "Fe": 59.0, "P": 20.0}, "how_its_cells_were_made": "The learned potential PET-OMat-S 1.0 cooled 4 melts of about 100 atoms (starting temperature 1600 K) at 18 K/ps, with its pressure corrected to DFT's, to 45% of their starting temperature, and then to 300 K in a few ps. VASP, in r²SCAN at one k-point, with collinear spin from a ferromagnetic start, then relaxed each glass's atoms and volume at 0 K. So fast a quench leaves more disorder than a real glass has, and the composition may really crystallise or unmix.", "cell": "Number 3 of 4. One cell's values scatter about the glass's.", "atoms_in_the_cell": {"Co": 20, "Fe": 58, "P": 20}, "structure": {"method": "A learned potential's quench, relaxed in r²SCAN by VASP.", "cubic_cell_side_angstrom": 10.444, "positions_angstrom": {"Co": [[10.32, 9.11, 0.49], [1.6, 9.63, 3.0], [7.46, 2.86, 3.8], [0.85, 5.69, 7.74], [2.46, 2.98, 4.68], [7.1, 1.17, 0.48], [3.47, 5.0, 2.97], [8.23, 8.59, 7.37], [1.42, 9.86, 6.91], [0.28, 4.15, 5.82], [1.96, 4.9, 0.94], [2.79, 4.47, 6.82], [6.66, 8.41, 3.42], [0.05, 7.82, 6.28], [3.7, 0.96, 3.48], [8.38, 3.22, 0.03], [3.0, 6.16, 8.94], [8.07, 9.52, 1.75], [7.76, 6.79, 9.11], [1.77, 7.06, 2.54]], "Fe": [[1.14, 6.92, 10.31], [6.28, 7.59, 1.04], [8.72, 1.89, 2.04], [6.71, 6.25, 7.0], [1.72, 4.15, 9.19], [0.0, 6.24, 4.41], [9.57, 8.71, 3.75], [5.02, 4.45, 7.95], [5.32, 8.0, 5.76], [5.44, 6.28, 9.56], [6.0, 8.42, 8.41], [6.48, 4.03, 5.75], [9.85, 3.07, 8.4], [7.33, 5.3, 0.59], [5.94, 2.18, 7.4], [7.97, 9.42, 9.76], [4.2, 4.13, 0.08], [0.18, 1.48, 5.99], [3.53, 8.66, 7.69], [3.0, 1.43, 6.57], [9.74, 0.18, 8.12], [0.7, 1.69, 3.2], [6.34, 0.73, 2.8], [2.67, 2.84, 2.28], [3.14, 9.31, 5.11], [4.51, 5.42, 5.28], [1.69, 0.64, 1.02], [4.05, 8.94, 10.13], [8.33, 7.49, 5.35], [4.91, 10.3, 6.65], [8.35, 2.52, 6.39], [8.47, 4.96, 4.87], [9.11, 5.75, 7.15], [5.5, 0.36, 9.17], [7.49, 4.3, 8.42], [9.85, 7.79, 8.84], [1.58, 9.51, 9.41], [4.9, 3.05, 3.6], [1.33, 1.43, 8.89], [8.88, 7.27, 0.69], [4.45, 1.41, 1.1], [2.6, 7.01, 6.1], [9.64, 0.92, 10.41], [0.31, 3.05, 0.68], [3.8, 2.47, 8.66], [8.24, 6.72, 2.89], [7.88, 1.65, 8.74], [8.85, 4.37, 2.28], [6.37, 3.17, 1.6], [6.11, 1.46, 5.13], [8.79, 0.73, 4.2], [3.58, 6.85, 0.93], [4.15, 9.33, 2.21], [6.38, 4.96, 3.18], [4.48, 7.22, 3.43], [9.76, 5.22, 9.83], [0.79, 4.28, 3.16], [7.25, 9.76, 5.32]], "P": [[3.31, 0.24, 8.53], [5.96, 2.79, 9.65], [7.06, 0.01, 7.51], [2.15, 8.69, 1.05], [5.14, 9.83, 4.3], [1.88, 0.66, 4.76], [10.44, 5.98, 1.79], [1.39, 2.95, 7.25], [9.65, 2.94, 4.32], [5.93, 9.82, 0.83], [4.51, 6.62, 7.39], [1.34, 8.09, 4.46], [10.06, 10.42, 2.28], [5.2, 5.53, 1.49], [4.4, 3.1, 5.98], [1.5, 7.76, 8.01], [2.52, 2.52, 0.09], [9.59, 9.79, 5.91], [2.12, 5.21, 4.79], [6.53, 6.42, 4.7]]}}, "density": {"method": "The volume that VASP's r²SCAN gave after the learned potential's quench.", "known_error": "Against 31 measured amorphous metals it was 3% high on average, and its root-mean-square error in a change was 9%.", "g_per_cm3": 7.34}}